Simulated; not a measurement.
{"formula": "RhSbP", "space_group": "P2_1/c", "property": "point defect", "of": {"defect": "S on P's site"}, "method": {"name": "r²SCAN supercell at one k-point, searched from several starting structures in PBEsol, corrected for its size, and set against HSE06's band edges", "program": "VASP 6.6.1, with our DFT code for the band edges and the permittivity, and pydefect 0.10.1 for the correction"}, "notes": ["Charges from +1 to −1 were calculated, in a supercell of 72 atoms whose images lie 11.5 Å apart. There, at one mean-value k-point, away from Γ, VASP relaxed ten defect structures with PBEsol, and then, with r²SCAN, the best at each charge that the defect held. A relaxation stops, often at its first step in the second functional, once it is predicted to gain under 4 meV more in the first or 8 meV in the second, and that gain is counted. One that runs out of steps may have up to 50 meV left. The size correction (after Kumagai and Oba) uses a static permittivity of 30 to 32 by axis.", "Only the nearest neighbours are listed, so longer bonds may be left out."], "caution": "Some of these results are doubtful; see the notes after them.", "structure": {"cell": {"a": 6.239, "b": 6.199, "c": 6.256, "beta": 113.52}, "sites": [["Rh", "4e", 0.2058, 0.0158, 0.2032], ["Sb", "4e", 0.3421, 0.6237, 0.1402], ["P", "4e", 0.1488, 0.1364, 0.8273]], "relaxed_in": "r²SCAN", "starting_structure": "a calculated one from the Alexandria database"}, "values": {"host_band_gap_eV": 0.73, "stable_charges": [1, 0], "further_charges_may_be_stable": true, "transition_levels": [{"charges": "+1/0", "above_valence_band_eV": 0.61, "below_conduction_band_eV": 0.12}], "formation_energy_with_fermi_level_at_valence_band_top_eV": {"+1": 0.2, "0": 0.81}, "formation_energy_with_fermi_level_in_mid_gap_eV": 0.56, "growth_for_these_energies": {"favours_the_defect": "most", "chemical_potentials_from_elements_at_0_K_eV": {"S": -0.99, "P": -0.62}, "in_equilibrium_with": ["solid RhSb₂ from the Materials Project", "solid RhPS from Alexandria"]}, "unpaired_electrons": {"+1": 0, "0": 1}}, "ground_state": {"method": "r²SCAN", "program": "our DFT code", "energy_above_hull_meV_per_atom": 0, "magnetic_order": "none"}, "notes_on_the_results": {"notes": ["Aligned by the mean electrostatic potential, HSE06's valence-band top lies 0.20 eV below r²SCAN's, and its conduction-band bottom 0.03 eV below r²SCAN's, whose gap is 0.56 eV with the supercell's settings. These values leave out spin–orbit coupling, which narrows the ground state's gap by 0.04 eV. Unless it is said below, a deep level stays put while those edges move, so its depth changes by that edge's shift.", "At a charge of 0 the electron has a wide orbital made of the band's own states, so that electron's energy is counted from the conduction-band bottom, and moves with it from r²SCAN to HSE06.", "At a charge of +1, it has 3 Rh at 2.33 to 2.40 Å and 1 Sb at 2.57 Å, where P had 3 Rh at 2.35 Å and 1 Sb at 2.56 Å. At a charge of 0, with one unpaired electron and 39% of the atoms' spin on two Rh and one S, it has 3 Rh at 2.38 to 2.41 Å and 1 Sb at 2.55 Å, where P had 3 Rh at 2.35 Å and 1 Sb at 2.56 Å.", "This method has missed carriers that trap themselves on low-spin Co in its oxides, so it may miss one on Rh here, and a level near a band edge may in truth be deeper. At a charge of −1 the extra electrons spread widely from each of the search's usual starting structures that settled in PBEsol, whose conduction band lies too low. So four distorted starting structures were relaxed again at a k-point where that band lies 0.22 eV higher. None gave a settled structure with those electrons localised in the gap. A DX centre isn't ruled out.", "These further numbers aren't settled. A state at a charge of −1 isn't counted, since a carrier is too loosely held for this method to be trusted on its energy. If it is counted, then by r²SCAN's own states, at +1, 0 and −1, (0/−1) lies 0.06 eV below the conduction-band bottom. A carrier in a wide orbital is counted from its band edge there, and moves with it from r²SCAN to HSE06. The energy of so spread an electron depends on the cell. At its one k-point, the perfect crystal's lowest empty level lies 0.08 eV above the conduction-band bottom.", "The remaining notes are on the crystal's structure and ground state.", "Without spin–orbit coupling, a narrow gap in r²SCAN of a compound of Sb, Te, Hg or Tl can be too wide as well as too narrow."], "on_the_method": {"known_error": "Twenty donors' levels were 0.15 eV from measured ones on average, but the seven deeper than 0.1 eV were 0.4 off and the worst 1.4; formation energies were 0.5 eV off for Schottky and Frenkel pairs, nearly all in halides, and a like calculation of neutral oxygen vacancies was 0.8 eV off."}}, "run_times": {"this_property": ["Our DFT code, r²SCAN single point (12 atoms, 48 k-points): 12 s on 4 vCPUs (AMD EPYC).", "Our DFT code, HSE06 single point with band energies (12 atoms, 72 k-points, bands at 8 k-points): 3.5 min on 16 vCPUs (AMD EPYC).", "Our DFT code, r²SCAN single point with band energies (12 atoms, 96 k-points, bands at 4 k-points): 10 s on 4 vCPUs (AMD EPYC).", "Our DFT code, r²SCAN DFPT Γ-point phonons, permittivity and Born charges with their ground state (12 atoms, 180 k-points, 900-point k-mesh for the density and further k-points of its own for the field's response): 3.4 min on 16 vCPUs (AMD EPYC).", "pydefect, finite-size charge corrections, 10 runs: 2 s each on 4 vCPUs (AMD EPYC), summing to 20 s.", "Its runs, timed or not, include those on the perfect crystal, and any on an element, but not those behind its hull of competing phases."]}}